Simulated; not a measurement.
{"series": "cyclo[C(CHCH2)CHCHCHCH]* → cyclo[C(CCH2)CHCHCHCH]* + H*, on the clean faces of conductors", "what_changes": "the face", "about": "These values are gathered from the members' own records, and the series may have further members that aren't given here. A pair of members is compared in the methods that have both. The methods disagree on it if two put it in opposite orders, each by more than any stated margin, and it's otherwise too close to tell if one is within that margin. Signs are counted likewise. A percentage is null where the mean size is within the margin. Agreement between methods doesn't show that they're right.", "quantities": [{"quantity": "the reaction's energy, in eV", "methods_and_checks": ["Plane-wave PAW DFT. rev-vdW-DF2 made the structures and vibrations, from starts that learned potentials proposed, and r²SCAN+rVV10, optB88-vdW and RPBE are single points on those structures. optB88-vdW is close kin to rev-vdW-DF2, so their agreement shows little, and RPBE has no dispersion, so it binds large fragments too weakly. A star marks what is adsorbed. Each fragment is alone in its cell on a clean face, where a film that grows is crowded and rough. Energies are electronic, with no zero-point energy unless they say so. Against 9 binding energies of H, O and small molecules on Ru, Rh and Ir, derived from measurements, the mean absolute error was 0.33 eV (29% of the mean size) in rev-vdW-DF2, 0.49 (43%) in r²SCAN+rVV10, 0.33 (29%) in optB88-vdW and 0.29 (25%) in RPBE. In rev-vdW-DF2, all of them were too strong. RPBE's error is mostly that of NH₃ and two alkanes, which it binds too weakly or not at all. In rev-vdW-DF2, 7 differences between them of over 0.2 eV (0.61 on average) were 25% off, and 100% had the right sign. So rev-vdW-DF2 missed our pass mark (0.2 eV and 25%, with differences under 50% off and 85% right in sign). Trends between faces are barely tested. No measured case had a halogen, a precursor or a large ligand, or was on Mo or a compound."], "members": [{"member": "CsCl-type RuSi(110)", "rev-vdW-DF2": 0.42, "r²SCAN+rVV10": 0.32, "optB88-vdW": 0.56, "RPBE": 0.7}, {"member": "IrAl(110)", "rev-vdW-DF2": 0.42, "r²SCAN+rVV10": 0.39, "optB88-vdW": 0.51, "RPBE": 0.5}, {"member": "δ-Ni₂Si(100)", "rev-vdW-DF2": 0.89, "r²SCAN+rVV10": 0.88, "optB88-vdW": 1.02, "RPBE": 0.99}], "agreement": {"margin": 0.05, "all methods but RPBE": {"on_each_member's_sign": {"agree": 3, "disagree": 0}, "on_each_pair's_order": {"agree": 2, "disagree": 0, "too_close_to_tell": 1}}, "all methods": {"on_each_member's_sign": {"agree": 3, "disagree": 0}, "on_each_pair's_order": {"agree": 2, "disagree": 1}}, "r²SCAN+rVV10 against rev-vdW-DF2": {"on_each_member's_sign": {"agree": 3, "disagree": 0}, "on_each_pair's_order": {"agree": 2, "disagree": 0, "too_close_to_tell": 1}, "mean_difference": -0.0467, "mean_absolute_difference_as_percent_of_the_mean_size": 8.1, "mean_absolute_difference_in_changes_between_members_as_percent_of_their_mean_size": 19.1}, "optB88-vdW against rev-vdW-DF2": {"on_each_member's_sign": {"agree": 3, "disagree": 0}, "on_each_pair's_order": {"agree": 2, "disagree": 0, "too_close_to_tell": 1}, "mean_difference": 0.12, "mean_absolute_difference_as_percent_of_the_mean_size": 20.8, "mean_absolute_difference_in_changes_between_members_as_percent_of_their_mean_size": 10.6}, "RPBE against rev-vdW-DF2": {"on_each_member's_sign": {"agree": 3, "disagree": 0}, "on_each_pair's_order": {"agree": 2, "disagree": 0, "too_close_to_tell": 1}, "mean_difference": 0.153, "mean_absolute_difference_as_percent_of_the_mean_size": 26.6, "mean_absolute_difference_in_changes_between_members_as_percent_of_their_mean_size": 42.6}}}, {"quantity": "the barrier, as the rise from the reactants to the highest of them, the top and the products, in eV", "methods_and_checks": ["Plane-wave PAW DFT. rev-vdW-DF2 made the structures and vibrations, from starts that learned potentials proposed, and r²SCAN+rVV10, optB88-vdW and RPBE are single points on those structures. optB88-vdW is close kin to rev-vdW-DF2, so their agreement shows little, and RPBE has no dispersion, so it binds large fragments too weakly. A star marks what is adsorbed. Each fragment is alone in its cell on a clean face, where a film that grows is crowded and rough. Energies are electronic, with no zero-point energy unless they say so. Against 15 barriers of small molecules on Ru, Rh, Ir and NiAl, derived from measurements (three are those of functionals that match molecular beams, one of them RPBE), the mean absolute error was 0.41 eV (46% of the mean size) in rev-vdW-DF2, 0.50 (55%) in r²SCAN+rVV10, 0.35 (39%) in optB88-vdW and 0.16 (18%) in RPBE. On average rev-vdW-DF2 put the 7 from the gas 0.56 eV (77%) too low, the 5 splittings on the surface 0.29 eV (31%) too low and the 3 recombinations 0.28 eV (22%) too high. In rev-vdW-DF2, 29 differences between them of over 0.2 eV (0.87 on average) were 58% off, and 86% had the right sign. So rev-vdW-DF2 missed our pass mark (0.2 eV and 25%, with differences under 50% off and 85% right in sign). RPBE met it. Trends between faces are barely tested. No measured case had a halogen, a precursor or a large ligand, or was on Mo or a silicide."], "members": [{"member": "CsCl-type RuSi(110)", "rev-vdW-DF2": 1.26, "r²SCAN+rVV10": 1.33, "optB88-vdW": 1.44, "RPBE": 1.46}, {"member": "IrAl(110)", "rev-vdW-DF2": 1.03, "r²SCAN+rVV10": 1.03, "optB88-vdW": 1.15, "RPBE": 1.13}, {"member": "δ-Ni₂Si(100)", "rev-vdW-DF2": 1.1, "r²SCAN+rVV10": 1.1, "optB88-vdW": 1.2, "RPBE": 1.29}], "agreement": {"margin": 0.05, "all methods but RPBE": {"on_each_member's_sign": {"agree": 3, "disagree": 0}, "on_each_pair's_order": {"agree": 2, "disagree": 0, "too_close_to_tell": 1}}, "all methods": {"on_each_member's_sign": {"agree": 3, "disagree": 0}, "on_each_pair's_order": {"agree": 2, "disagree": 0, "too_close_to_tell": 1}}, "r²SCAN+rVV10 against rev-vdW-DF2": {"on_each_member's_sign": {"agree": 3, "disagree": 0}, "on_each_pair's_order": {"agree": 3, "disagree": 0}, "mean_difference": 0.0233, "mean_absolute_difference_as_percent_of_the_mean_size": 2.1, "mean_absolute_difference_in_changes_between_members_as_percent_of_their_mean_size": 30.4}, "optB88-vdW against rev-vdW-DF2": {"on_each_member's_sign": {"agree": 3, "disagree": 0}, "on_each_pair's_order": {"agree": 2, "disagree": 0, "too_close_to_tell": 1}, "mean_difference": 0.133, "mean_absolute_difference_as_percent_of_the_mean_size": 11.8, "mean_absolute_difference_in_changes_between_members_as_percent_of_their_mean_size": 34.8}, "RPBE against rev-vdW-DF2": {"on_each_member's_sign": {"agree": 3, "disagree": 0}, "on_each_pair's_order": {"agree": 3, "disagree": 0}, "mean_difference": 0.163, "mean_absolute_difference_as_percent_of_the_mean_size": 14.5, "mean_absolute_difference_in_changes_between_members_as_percent_of_their_mean_size": 43.5}}}]}